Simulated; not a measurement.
{"material": "amorphous Zn₀.₉Si₀.₁O₁.₁ on 4H-SiC", "family": "amorphous insulators on GaN and silicon carbide", "design": {"channel": "4H-SiC", "host": "Zn", "guest": "Si", "share": 0.1, "nitrogen": 0}, "what": "one cell of amorphous Zn₀.₉Si₀.₁O₁.₁", "formula": "Zn58O72Si7", "method": "Quenched from the melt with the learned potential PET-MAD, which also gave the vibrations, and relaxed with its cell in r²SCAN (our DFT code). The gap with vibrations is from one snapshot, so its difference from the gap at rest is noisy. A gap is at Γ. It passes over one filled level for every 20 anions, and up to as many empty ones that are spread over fewer than ten atoms. The optical permittivity is from r²SCAN in VASP.", "check_against_measurements": {"summary": "Barriers for holes were compared with 18 photoemission values from three groups, mostly of simple oxides on GaN. A change of insulator within one group's values was 0.63 eV off, against 1.03 eV for predicting no change, but among the metal oxides alone it was hardly better than predicting no change. Barriers for electrons failed the same check (1.6 eV off, no better than no change), and oxynitrides, the interface's own dipole and the other properties are unchecked.", "properties": {"barrier for holes": {"bar": "missed, with an error in a change of 0.63 eV, where 0.5 was allowed and predicting no change gives 1.03", "least_change_taken_as_resolved": "0.65 eV"}}, "failed": {"barrier for electrons": "an error in a change of 1.63 eV, against a bar of 0.50 and 1.60 for predicting no change"}}, "known_limit": "Against 12 measured cases on GaN and SiC, ten of this method's conduction edges were within about 0.8 eV, as often high as low. MgO's was about 3 eV too low, and that of an oxide of Al and Ti 1.5 eV too high. So a change in the barrier for electrons between insulators was no better than predicting none.", "caveats": ["By our own rule, a cell is partly crystallised if its cations' strongest Bragg peak is over half a perfect crystal's. Glassy ones have 0.15 to 0.4 of it, and some lie between.", "The hybrid's gaps of these glasses can miss those of real films by about 2 eV either way. Silica's is 9.9 eV against a measured 8.9 (Afanas'ev and Stesmans, 2000), and MgO's barriers on GaN are 2.3 eV for holes and 0.1 for electrons, against a measured 1.2 and 2.8 (Supardan and colleagues, 2019)."], "quench_ps": 15.0, "partly_crystallised": false, "density_g_cm3": 4.607, "optical_permittivity_zz": 3.445, "gap_ev": {"r2scan": 1.636, "hse06": 2.872, "dielectric_dependent_pbe0": 3.995, "dielectric_dependent_pbe0_with_vibrations": 3.79}, "cations": {"Si": {"anions_around": 4.0, "median_bond_angstrom": 1.636}, "Zn": {"anions_around": 3.828, "median_bond_angstrom": 1.97}}, "largest_force_left_ev_angstrom": 0.046, "structure_from_learned_potential": {"lattice_angstrom": [[12.365, 0.0, 0.0], [0.0, 12.365, 0.0], [0.0, 0.0, 12.365]], "sites_fractional": [["Zn", 0.2001, 0.0779, 0.6777], ["Zn", 0.5822, 0.1762, 0.2528], ["Si", 0.4402, 0.4463, 0.7833], ["O", 0.4933, 0.5643, 0.7549], ["Zn", 0.1731, 0.4423, 0.8551], ["Si", 0.5508, 0.1039, 0.553], ["Zn", 0.6332, 0.7777, 0.4218], ["O", 0.6746, 0.7049, 0.8777], ["O", 0.8374, 0.7222, 0.4654], ["O", 0.1848, 0.2975, 0.8188], ["Zn", 0.4384, 0.0856, 0.0534], ["O", 0.1877, 0.425, 0.5096], ["O", 0.9754, 0.958, 0.8365], ["O", 0.3833, 0.6962, 0.899], ["Zn", 0.2313, 0.8825, 0.555], ["Zn", 0.5369, 0.3396, 0.5092], ["O", 0.2797, 0.5982, 0.643], ["Zn", 0.1221, 0.4175, 0.0992], ["Zn", 0.9251, 0.6773, 0.5859], ["O", 0.6487, 0.4193, 0.5697], ["Zn", 0.8069, 0.1758, 0.5699], ["Si", 0.9099, 0.5825, 0.1262], ["O", 0.7282, 0.8997, 0.4484], ["Zn", 0.8504, 0.9278, 0.9262], ["O", 0.2986, 0.6075, 0.3906], ["Zn", 0.5162, 0.8029, 0.6222], ["Zn", 0.6832, 0.077, 0.9616], ["Si", 0.4924, 0.6046, 0.1191], ["O", 0.812, 0.8412, 0.0462], ["Zn", 0.0756, 0.9757, 0.9473], ["O", 0.0462, 0.2692, 0.4427], ["O", 0.5334, 0.0831, 0.9272], ["O", 0.2042, 0.2785, 0.0914], ["O", 0.8406, 0.026, 0.6173], ["Zn", 0.3338, 0.2567, 0.1942], ["O", 0.1268, 0.7275, 0.8197], ["O", 0.2522, 0.9593, 0.4169], ["O", 0.1374, 0.12, 0.9686], ["Zn", 0.2962, 0.6039, 0.9867], ["Zn", 0.5414, 0.625, 0.8947], ["O", 0.3826, 0.4058, 0.1822], ["Zn", 0.4111, 0.4007, 0.0256], ["O", 0.3863, 0.3888, 0.6785], ["Zn", 0.354, 0.2383, 0.6889], ["O", 0.0969, 0.8748, 0.0571], ["O", 0.8362, 0.2898, 0.4696], ["Zn", 0.7965, 0.9767, 0.1707], ["Zn", 0.3003, 0.5338, 0.2527], ["O", 0.0603, 0.1551, 0.6931], ["O", 0.3499, 0.4584, 0.8804], ["Zn", 0.5454, 0.2448, 0.9063], ["Zn", 0.4617, 0.029, 0.7924], ["O", 0.328, 0.1117, 0.7789], ["O", 0.4702, 0.8717, 0.7974], ["O", 0.4682, 0.2071, 0.5645], ["Zn", 0.3575, 0.6663, 0.7494], ["Zn", 0.9135, 0.4724, 0.7185], ["Zn", 0.1659, 0.3448, 0.3728], ["O", 0.6657, 0.1463, 0.5046], ["Si", 0.1316, 0.1675, 0.0963], ["Zn", 0.9766, 0.027, 0.6877], ["Zn", 0.7202, 0.0501, 0.7209], ["O", 0.4459, 0.1483, 0.1913], ["Zn", 0.7617, 0.6992, 0.7415], ["O", 0.6624, 0.8112, 0.6697], ["O", 0.7195, 0.9668, 0.8494], ["O", 0.3615, 0.6245, 0.1309], ["Si", 0.9527, 0.3503, 0.4846], ["O", 0.9358, 0.6263, 0.2507], ["O", 0.5401, 0.5607, 0.2338], ["Zn", 0.7264, 0.7147, 0.0294], ["O", 0.7042, 0.2394, 0.9278], ["O", 0.9097, 0.8991, 0.2401], ["Zn", 0.6712, 0.0267, 0.3905], ["Si", 0.7954, 0.2712, 0.8375], ["O", 0.7677, 0.2051, 0.7268], ["Zn", 0.1745, 0.5851, 0.4823], ["Zn", 0.022, 0.4936, 0.2802], ["O", 0.6975, 0.7527, 0.2759], ["O", 0.1293, 0.936, 0.6558], ["O", 0.517, 0.5245, 0.0169], ["Zn", 0.2265, 0.9371, 0.1023], ["O", 0.5449, 0.3701, 0.8134], ["O", 0.7236, 0.5223, 0.3836], ["O", 0.5579, 0.6757, 0.5134], ["O", 0.9657, 0.6678, 0.0422], ["Zn", 0.9009, 0.182, 0.0379], ["Zn", 0.0511, 0.2236, 0.8298], ["Zn", 0.0371, 0.8294, 0.7487], ["O", 0.4794, 0.8122, 0.3427], ["O", 0.8152, 0.0587, 0.0368], ["O", 0.8049, 0.578, 0.6509], ["O", 0.262, 0.2238, 0.3335], ["Zn", 0.3316, 0.4729, 0.5529], ["Zn", 0.6948, 0.5968, 0.2482], ["O", 0.5672, 0.0522, 0.6727], ["O", 0.5977, 0.3079, 0.3346], ["Zn", 0.2195, 0.0755, 0.3295], ["Zn", 0.4923, 0.4185, 0.2958], ["Zn", 0.8357, 0.8219, 0.3449], ["Zn", 0.7932, 0.8721, 0.5884], ["O", 0.4115, 0.3942, 0.4376], ["O", 0.0441, 0.5203, 0.7959], ["Zn", 0.1192, 0.2896, 0.5971], ["Zn", 0.5598, 0.7988, 0.2167], ["Zn", 0.8645, 0.5918, 0.3923], ["O", 0.0123, 0.199, 0.1334], ["O", 0.1905, 0.0757, 0.173], ["O", 0.0741, 0.6643, 0.5622], ["Zn", 0.7208, 0.3692, 0.4078], ["O", 0.4066, 0.2499, 0.9825], ["Zn", 0.6236, 0.8492, 0.8219], ["O", 0.165, 0.5266, 0.9909], ["Zn", 0.2776, 0.207, 0.9059], ["Zn", 0.6779, 0.5738, 0.5364], ["O", 0.9742, 0.3705, 0.6135], ["Zn", 0.4018, 0.924, 0.4164], ["Zn", 0.3977, 0.8457, 0.9339], ["Zn", 0.6677, 0.4106, 0.7183], ["O", 0.7955, 0.3993, 0.8045], ["O", 0.9127, 0.2422, 0.8931], ["Zn", 0.3407, 0.247, 0.4634], ["O", 0.7781, 0.5866, 0.1106], ["O", 0.5558, 0.7186, 0.0856], ["Zn", 0.0558, 0.6328, 0.9214], ["O", 0.377, 0.8179, 0.5528], ["Zn", 0.1313, 0.6202, 0.7015], ["O", 0.1647, 0.4506, 0.2531], ["Zn", 0.4133, 0.695, 0.4401], ["O", 0.9522, 0.4622, 0.4146], ["O", 0.8911, 0.792, 0.6931], ["O", 0.9676, 0.4633, 0.1239], ["O", 0.2467, 0.1983, 0.5801], ["O", 0.6802, 0.057, 0.242], ["O", 0.3631, 0.9459, 0.0394], ["O", 0.5112, 0.024, 0.4578], ["Zn", 0.9604, 0.8172, 0.1164]]}, "structure_after_r2scan": {"lattice_angstrom": [[12.431, -0.088, 0.428], [-0.088, 12.476, 0.139], [0.428, 0.139, 11.965]], "sites_fractional": [["Zn", 0.2074, 0.0826, 0.6833], ["Zn", 0.5736, 0.1437, 0.2519], ["Si", 0.4595, 0.4477, 0.7796], ["O", 0.5036, 0.566, 0.7343], ["Zn", 0.2039, 0.47, 0.8206], ["Si", 0.5581, 0.0954, 0.5542], ["Zn", 0.6742, 0.7537, 0.4652], ["O", 0.6668, 0.7165, 0.8714], ["O", 0.8274, 0.6915, 0.4638], ["O", 0.1954, 0.3148, 0.8323], ["Zn", 0.4344, 0.0558, 0.0702], ["O", 0.1916, 0.414, 0.5015], ["O", 0.9693, 0.9632, 0.8334], ["O", 0.3839, 0.7018, 0.8741], ["Zn", 0.2473, 0.8844, 0.5684], ["Zn", 0.521, 0.3282, 0.565], ["O", 0.2707, 0.557, 0.6779], ["Zn", 0.1266, 0.4255, 0.0883], ["Zn", 0.9226, 0.6687, 0.5812], ["O", 0.649, 0.4066, 0.5719], ["Zn", 0.8049, 0.176, 0.5635], ["Si", 0.9031, 0.5803, 0.1183], ["O", 0.7628, 0.8877, 0.4481], ["Zn", 0.8417, 0.9311, 0.9257], ["O", 0.3061, 0.5946, 0.4078], ["Zn", 0.5076, 0.8499, 0.6231], ["Zn", 0.676, 0.0784, 0.975], ["Si", 0.4929, 0.6236, 0.1228], ["O", 0.8067, 0.8336, 0.0452], ["Zn", 0.0727, 0.9879, 0.9361], ["O", 0.0416, 0.2697, 0.4338], ["O", 0.5289, 0.0927, 0.9416], ["O", 0.1934, 0.2783, 0.0949], ["O", 0.8457, 0.0367, 0.6217], ["Zn", 0.3475, 0.2519, 0.1795], ["O", 0.1243, 0.7383, 0.8047], ["O", 0.272, 0.9797, 0.4352], ["O", 0.1228, 0.1285, 0.9745], ["Zn", 0.304, 0.6115, 0.9831], ["Zn", 0.5346, 0.6348, 0.8756], ["O", 0.3873, 0.404, 0.1902], ["Zn", 0.4241, 0.4203, 0.0295], ["O", 0.4086, 0.3802, 0.6784], ["Zn", 0.3063, 0.2663, 0.715], ["O", 0.0949, 0.8759, 0.0372], ["O", 0.8314, 0.2922, 0.4615], ["Zn", 0.7881, 0.9461, 0.1692], ["Zn", 0.3105, 0.5315, 0.2593], ["O", 0.0701, 0.1659, 0.7069], ["O", 0.3671, 0.4596, 0.882], ["Zn", 0.5487, 0.2554, 0.9197], ["Zn", 0.4561, 0.0555, 0.8031], ["O", 0.32, 0.1269, 0.7985], ["O", 0.4724, 0.9004, 0.7864], ["O", 0.4735, 0.187, 0.5276], ["Zn", 0.3687, 0.6718, 0.71], ["Zn", 0.9272, 0.4705, 0.729], ["Zn", 0.1659, 0.343, 0.356], ["O", 0.6741, 0.1243, 0.4853], ["Si", 0.1173, 0.1688, 0.1079], ["Zn", 0.9761, 0.0501, 0.6924], ["Zn", 0.7215, 0.0683, 0.7355], ["O", 0.4286, 0.1127, 0.2142], ["Zn", 0.7553, 0.6998, 0.7316], ["O", 0.6588, 0.8143, 0.6549], ["O", 0.7121, 0.9701, 0.8566], ["O", 0.3605, 0.6329, 0.1307], ["Si", 0.9477, 0.3494, 0.4808], ["O", 0.9175, 0.6226, 0.248], ["O", 0.5293, 0.5647, 0.237], ["Zn", 0.7158, 0.7122, 0.0246], ["O", 0.7035, 0.2368, 0.9399], ["O", 0.9143, 0.8889, 0.2309], ["Zn", 0.6884, 0.9983, 0.3901], ["Si", 0.8005, 0.274, 0.8469], ["O", 0.7817, 0.2125, 0.7306], ["Zn", 0.1563, 0.5612, 0.472], ["Zn", 0.0234, 0.5108, 0.272], ["O", 0.6996, 0.7461, 0.2895], ["O", 0.1357, 0.9471, 0.6588], ["O", 0.5226, 0.5479, 0.0145], ["Zn", 0.2086, 0.9415, 0.1016], ["O", 0.5628, 0.3801, 0.8173], ["O", 0.7011, 0.4921, 0.3625], ["O", 0.5473, 0.6679, 0.4985], ["O", 0.9657, 0.6679, 0.0334], ["Zn", 0.8925, 0.176, 0.0538], ["Zn", 0.0597, 0.2387, 0.8465], ["Zn", 0.0311, 0.8382, 0.7436], ["O", 0.4511, 0.8212, 0.3263], ["O", 0.8038, 0.0548, 0.0486], ["O", 0.8121, 0.5685, 0.6738], ["O", 0.2693, 0.231, 0.3292], ["Zn", 0.331, 0.4792, 0.54], ["Zn", 0.6833, 0.5994, 0.2426], ["O", 0.5759, 0.0911, 0.6869], ["O", 0.6055, 0.2846, 0.2919], ["Zn", 0.2352, 0.0813, 0.3292], ["Zn", 0.5064, 0.4073, 0.2904], ["Zn", 0.8512, 0.7909, 0.335], ["Zn", 0.806, 0.8873, 0.5971], ["O", 0.4373, 0.3961, 0.4464], ["O", 0.0535, 0.5227, 0.7895], ["Zn", 0.1125, 0.2835, 0.587], ["Zn", 0.5809, 0.8238, 0.2364], ["Zn", 0.8345, 0.5586, 0.3939], ["O", 0.9974, 0.1939, 0.1534], ["O", 0.1795, 0.0759, 0.1794], ["O", 0.073, 0.6626, 0.5451], ["Zn", 0.7063, 0.3361, 0.3904], ["O", 0.4089, 0.263, 0.0095], ["Zn", 0.6191, 0.8572, 0.8151], ["O", 0.1745, 0.5344, 0.9773], ["Zn", 0.2796, 0.2273, 0.9338], ["Zn", 0.6057, 0.5338, 0.4986], ["O", 0.9661, 0.3634, 0.6128], ["Zn", 0.4155, 0.9481, 0.3933], ["Zn", 0.3825, 0.8465, 0.9155], ["Zn", 0.7025, 0.4432, 0.7126], ["O", 0.8043, 0.4009, 0.8194], ["O", 0.9127, 0.2405, 0.9041], ["Zn", 0.3498, 0.2539, 0.4572], ["O", 0.7741, 0.5828, 0.1002], ["O", 0.5618, 0.7357, 0.099], ["Zn", 0.0635, 0.6311, 0.9116], ["O", 0.3656, 0.7872, 0.5896], ["Zn", 0.1316, 0.635, 0.687], ["O", 0.1648, 0.4638, 0.2473], ["Zn", 0.413, 0.7046, 0.4313], ["O", 0.9542, 0.4656, 0.4154], ["O", 0.8925, 0.792, 0.6842], ["O", 0.9684, 0.4669, 0.1187], ["O", 0.2516, 0.2078, 0.5831], ["O", 0.6434, 0.9989, 0.2413], ["O", 0.3477, 0.9371, 0.0323], ["O", 0.5194, 0.9782, 0.5095], ["Zn", 0.9603, 0.8113, 0.1]]}, "run_times": ["r²SCAN and HSE06 on the channel's crystal in our DFT code (8 atoms): 8 s on 16 vCPUs (Intel Xeon).", "melt, quench and vibrations of the glass with PET-MAD, 6 runs (137 atoms): 2,350 to 3,089 s each on 4 vCPUs (AMD EPYC).", "r²SCAN relaxation of the glass in our DFT code, 6 runs (137 atoms): 147 to 1,502 s each on 16 vCPUs (AMD EPYC, Intel Xeon).", "levels of the glass in our DFT code, once with HSE06 and twice with dielectric-dependent PBE0, 6 runs (137 atoms): 474 to 1,198 s each on 16 vCPUs (AMD EPYC, Intel Xeon).", "melt and quench of the insulator on the channel with PET-MAD, 10 runs (308 atoms): 936 to 1,914 s each on 16 vCPUs (AMD EPYC, Intel Xeon).", "r²SCAN relaxation of the stack in our DFT code, 10 runs (404 atoms): 224 to 579 s each on 16 vCPUs (AMD EPYC, Intel Xeon)."]}